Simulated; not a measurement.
{"formula": "C28H24N2O4S2", "space_group": "P-1", "property": "spin–orbit splittings at the band edges", "method": {"name": "r²SCAN with spin–orbit coupling", "program": "dft", "known_error": "In our tests on 11 semiconductors with no atom heavier than tellurium, r²SCAN's split-off energies were typically 5% under the measured ones (in Carrier and Wei, arXiv:cond-mat/0403409), while its gaps are usually too narrow, and its spin splittings have had only one test against measurement (Sakano et al., arXiv:1205.3005)."}, "notes": ["The bands, and so the gap, were made self-consistent with spin–orbit coupling, with no atom moved.", "The crystal has an inversion, which with time reversal keeps every level twofold, so no band's spins are split.", "Coordinates of k are in the reciprocal axes of the conventional cell.", "The remaining notes are on the crystal's structure and ground state.", "In a crystal of molecules, the gap in r²SCAN+rVV10 was typically 35 to 45% narrower than by G₀W₀ in our tests."], "structure": {"cell": {"a": 7.917, "b": 8.645, "c": 9.167, "alpha": 80.44, "beta": 85.74, "gamma": 73.26}, "sites": [["C", "2i", 0.0133, 0.427, 0.0197], ["C", "2i", 0.0441, 0.2589, 0.0722], ["C", "2i", 0.0639, 0.9719, 0.8211], ["C", "2i", 0.0978, 0.8085, 0.8841], ["C", "2i", 0.1085, 0.9306, 0.1962], ["C", "2i", 0.2174, 0.1565, 0.0856], ["C", "2i", 0.1944, 0.2128, 0.4612], ["C", "2i", 0.2153, 0.4947, 0.4801], ["C", "2i", 0.249, 0.9943, 0.1474], ["C", "2i", 0.2528, 0.3286, 0.5367], ["C", "2i", 0.2688, 0.602, 0.5513], ["C", "2i", 0.3481, 0.2708, 0.6668], ["C", "2i", 0.3614, 0.5412, 0.6811], ["C", "2i", 0.4015, 0.3757, 0.7397], ["H", "2i", 0.1332, 0.8025, 0.2428], ["H", "2i", 0.096, 0.165, 0.5296], ["H", "2i", 0.1736, 0.0225, 0.7902], ["H", "2i", 0.1369, 0.272, 0.3549], ["H", "2i", 0.1442, 0.5395, 0.3779], ["H", "2i", 0.242, 0.7306, 0.5065], ["H", "2i", 0.2832, 0.6087, 0.9899], ["H", "2i", 0.3251, 0.2092, 0.0516], ["H", "2i", 0.3055, 0.1081, 0.4432], ["H", "2i", 0.3833, 0.9178, 0.1576], ["H", "2i", 0.3823, 0.1409, 0.7086], ["H", "2i", 0.4752, 0.332, 0.8405], ["O", "2i", 0.4151, 0.8243, 0.685], ["O", "2i", 0.4167, 0.4183, 0.144], ["N", "2i", 0.2725, 0.7117, 0.9139], ["S", "2i", 0.4237, 0.6726, 0.7796]], "relaxed_in": "r²SCAN+rVV10", "starting_structure": "a measured one from the Crystallography Open Database"}, "values": {"r²SCAN_gap_without_the_coupling_eV": 2.83, "r²SCAN_gap_with_the_coupling_eV": 2.83, "valence_top_at": "near k = (0.12, 0.5, 0.12)", "conduction_bottom_at": "zone-boundary point k = (0.5, 0.5, 0.5)", "valence_spin_splitting_meV": 0, "valence_spin_splitting_coefficient_α_eV_Å": 0, "conduction_spin_splitting_meV": 0, "conduction_spin_splitting_coefficient_α_eV_Å": 0}, "ground_state": {"method": "r²SCAN+rVV10", "program": "dft", "energy_above_hull_meV_per_atom": 235, "magnetic_order": "none"}, "notes_on_the_results": {"notes": ["Without the coupling, neither edge is a threefold level that lies clear of the other bands, so no split-off energy is given.", "The remaining notes are on the crystal's structure and ground state.", "Its volume ends 8% smaller than in the measured structure from which it began. The calculation leaves out thermal and zero-point expansion."]}, "run_times": {"this_property": ["r²SCAN single point, 2 runs (60 atoms): 6 s (18 k-points) and 27 s (80 k-points) on 16 vCPUs.", "r²SCAN single point with band energies, 2 runs (60 atoms, 18 k-points): 16 s (bands at 48 k-points) and 27 s (bands at 53 k-points) on 16 vCPUs.", "r²SCAN+SOC single point with band energies (60 atoms, 18 k-points, with a search for the band edges over many further k-points): 17 s on 16 vCPUs (AMD EPYC).", "Together these used 25 vCPU-minutes."]}}